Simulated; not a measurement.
{"formula": "Li2CuMgF6", "space_group": "P1", "property": "magnetic ground state among collinear orders", "method": {"name": "r²SCAN", "program": "dft", "known_error": "On insulators without a U in our tests, it told rightly whether a magnet has a net moment or is an antiferromagnet in 124 of 135, missed measured ordered moments by 0.4 μB on average, and gave an order to 9 of 22 that really have none. Its competing phases and elements may have used any of our builds. Put on one zero, their energies agreed within 0.13 meV per atom in nine of ten, but about one magnetic run in fifty ended in another state."}, "notes": ["The moments are spins alone, and a site's is that within a sphere whose radius is about 0.4 of its atom's shortest bond.", "A label such as F3 counts that element's sites, in the structure's order."], "caution": "Some of these results are doubtful; see the notes after them.", "structure": {"cell": {"a": 4.931, "b": 5.063, "c": 5.296, "alpha": 63.79, "beta": 89.76, "gamma": 61.97}, "sites": [["Li", "1a", 0, 0, 0], ["Li", "1a", 0.4949, 0.9857, 0.5051], ["Cu", "1a", 0.7153, 0.5604, 0.1238], ["Mg", "1a", 0.2126, 0.5594, 0.622], ["F", "1a", 0.1367, 0.0201, 0.3415], ["F", "1a", 0.2874, 0.0963, 0.8058], ["F", "1a", 0.456, 0.424, 0.3501], ["F", "1a", 0.608, 0.4399, 0.8535], ["F", "1a", 0.8115, 0.7345, 0.3437], ["F", "1a", 0.9346, 0.7354, 0.8515]], "relaxed_in": "r²SCAN", "starting_structure": "a calculated one from the Alexandria database"}, "values": {"magnetic_order": "ferromagnetic", "kind_of_order_is_decided_in_this_method": false, "net_moment_μB_per_formula_unit": 1.0, "magnetisation_T": 0.12, "site_moments_μB": {"Cu": 0.79, "F3": 0.05, "F4": 0.05, "F5": 0.05, "F6": 0.05}, "list_of_orders": [{"order": "spins opposed in none of the Cu–Cu pairs at 4.93 Å, all at 5.06 Å and all at 5.30 Å", "energy_meV_per_magnetic_atom": -0.1}, {"order": "spins opposed in all of the Cu–Cu pairs at 4.93 Å, all at 5.06 Å and all at 5.30 Å", "energy_meV_per_magnetic_atom": 0.0}, {"order": "spins opposed in none of the Cu–Cu pairs at 4.93 Å, none at 5.06 Å and all at 5.30 Å", "energy_meV_per_magnetic_atom": 0.0}, {"order": "spins opposed in all of the Cu–Cu pairs at 4.93 Å, none at 5.06 Å and all at 5.30 Å", "energy_meV_per_magnetic_atom": 0.0}, {"order": "parallel spins", "energy_meV_per_magnetic_atom": 0}]}, "ground_state": {"method": "r²SCAN", "program": "dft", "energy_above_hull_meV_per_atom": 26}, "notes_on_the_results": {"notes": ["By their coarse meshes of k-points, the list's energies can be several meV off.", "The lowest orders that were compared lie within 1 meV per magnetic atom of each other, so in this method the crystal would order only below about 10 K, if at all, unless other pairs of spins couple more strongly.", "The magnetic order is undecided, since the lowest states are too close to rank with confidence. One of them has opposed spins and no net moment, and the values are for another.", "No state is clearly lower than this one, of those found from nine collinear starts. The list's distances and energies, per Cu, are from rougher runs with fewer k-points, on the structure relaxed from parallel spins. With the full k-points, and relaxed only where that promised a gain, the best other state lies 0.1 meV per Cu lower. That is so slight that parallel spins are shown by convention. The gap depends on the order: in r²SCAN and on the same k-points, another state, with opposed spins and no net moment, has a gap that is 0.05 eV wider. The list leaves out further states, from +0.1 up.", "Without a U, the gap in r²SCAN of a compound with moments on an open d shell can be several times too narrow."]}}